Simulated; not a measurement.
{"property": "core-level binding energies and their shifts (XPS)", "surface": "β-Si₃N₄(10-10) with 4.5 NH₂ and 4.5 NH per nm²", "species": "AlCl3 (aluminium trichloride), adsorbed whole. Its Al is bonded to 2 N of the surface. It accepts 2 hydrogen bonds.", "structure_from": "r²SCAN+rVV10 in our DFT code relaxed it, after a search with a learned potential. It's the lowest structure found in which the adsorbate stays whole, and its reactions, which may lead lower, weren't searched for. In that functional it lies at -2.69 eV from the clean slab and the free adsorbate.", "series": ["Core levels after adsorption of the methylaluminium chlorides on β-Si₃N₄(10-10) with 4.5 NH₂ and 4.5 NH per nm², changing the number of Cl", "Core levels after adsorption of compounds of Al on β-Si₃N₄(10-10) with 4.5 NH₂ and 4.5 NH per nm², changing the ligands", "Core levels after adsorption of AlCl3 on NHx-ended silicon nitride, changing its form and face"], "slab": "The slab was cut from the bulk crystal, with six planes of Si. Its lowest layers are held at the bulk's places, and their cut bonds are capped with H. Its top was annealed with the learned potential PET-MAD-S 1.6, and r²SCAN+rVV10 then chose among several forms. Here its cell has 36 Si, 54 N, 30 H, Al and 3 Cl in all, on 1.32 nm², which makes 0.76 of the added species per nm².", "definition": "A binding energy is the energy that takes one electron out of that atom's core shell, with the other electrons relaxed and the nuclei held, as in the main line of an X-ray photoelectron spectrum (XPS). It counts from the clean face's vacuum level, with the substrate's own lines held where they are on the clean face, as spectra are aligned in practice. A measured spectrum counts from the sample's Fermi level, and so lies several eV lower, so it's the distances between the lines here, the substrate's included, that compare with one. A shift is this line less the other, so that a positive one is a higher binding energy. Its initial-state part is the change in the depth of the shell's Kohn–Sham level without a hole, and its final-state part is the rest, which is negative where the hole is better screened. Satellites, multiplets and vibrations are left out.", "method": "Plane-wave PAW DFT in VASP 6.6.1, in r²SCAN, HSE06 and PBEsol, all on that one structure, with a cutoff of 450 eV, real-space projectors, Gaussian smearing of 0.05 eV, the Γ point, and the Coulomb kernel cut off across the vacuum. The PAW files are Si_GW, N_GW, H, Al_GW and Cl_GW. Each energy is the difference of two self-consistent total energies, with and without the hole (ΔSCF). The hole is spherical and has no spin, and the rest of the core is frozen. The runs have no spin. The electron leaves the slab. Our own classical correction turns the thin slab, with a hole in every cell, into a thick solid with one hole. It treats the hole as a charge in a layered dielectric (after Komsa and Pasquarello, Phys. Rev. Lett. 110, 095505, 2013), whose permittivity is the slab's own answer to a field in r²SCAN. With a hole the bands' fillings are held, with few or no empty bands, so VASP's warnings of too few bands and of their order are expected. The energy is minimised until a step gains under 3 meV, or for at most 16 steps (twice, if those still gain over 30), in PBEsol from the ground state's orbitals, and then in each other functional from the last one's. That aims at the state which grows out of the ground state, though where the hole pulls an empty level down, electrons can drift into it. Charges are Bader's, from critic2, and count the hole's own. They're only a rough guide to a shift, since a hole makes its atom's basin swell, and the border between two atoms of one element moves easily. So a species' gain of Bader electrons overstates what the hole draws from the slab, most of all where its atom is bonded to the surface. A bond here is a distance within about 0.4 Å of the sum of two covalent radii.", "scale": "The calculation gives only differences, so each functional is made to match one measured line of each element, which no shift depends on: Al 2p3/2 at 72.7 eV from the Fermi level in aluminium (as given by Preobrajenski et al., 2021), with HSE06 made to match r²SCAN on AlCl3 gas instead; Cl 2p3/2 at 207.39 eV in HCl gas (as given by Beach, 1985); N 1s at 405.52 eV in NH3 gas (as given by Jana and Herbert, 2023); Si 2p3/2 at 107.1 eV in SiH4 gas (our estimate from the 107.3 eV that Ozaki et al., 2016 give for Si 2p, which we take for the doublet's centre). ", "known_errors": "Our lab check was on OH, water and small molecules on oxides, half of them on TiO₂. r²SCAN missed 14 measured shifts between two lines of one element in one sample by 0.30 eV on average, or 11% of their mean size (HSE06 by 0.31 eV and PBEsol by 0.29 eV), and by 1.1 at most, and had the right sign in 14 of the 14 of 0.2 eV or more. It missed 4 distances between lines of unlike elements by 0.34 eV on average, or 0.16% (HSE06 by 0.26 eV and PBEsol by 0.53 eV), and by 0.5 at most. That met our own marks. It had no case like this one, with such a species on this sort of substrate, so these values' errors may be larger. The scale of Al is set in a metallic crystal, and carries over to other materials less well. On such scales r²SCAN's binding energies of gases were off from measurements by -0.1 to +0.1 eV for Sn, -1.2 to -0.3 eV for Ti, -1.1 to -0.3 eV for Cr, +0.3 to +0.4 eV for Fe and +0.2 to +0.9 eV for Co (at most 0.3%), and no other element was tested. A distance between such a line and another element's has that error too, and shifts between like compounds should be surer. On the molecules by which we chose the PAW files, r²SCAN's shifts differed on average from those of all-electron PySCF, whose whole core relaxes, by 0.15 eV for Al (6%; 6 molecules; 0.09 eV in the final-state part alone), 0.09 eV for Cl (3%; 7 molecules; 0.03 eV in the final-state part alone), 0.04 eV for N (1%; 8 molecules; 0.02 eV in the final-state part alone) and 0.18 eV for Si (7%; 6 molecules; 0.11 eV in the final-state part alone). In tests on a few insulators and semiconductors, a line moved by 0.03 eV on average and 0.16 at most with the holes twice as far apart, at the same coverage (21 holes, in PBEsol); by 0.03 eV on average and 0.10 at most with a thicker slab (9 holes, in PBEsol); by 0.01 eV on average and 0.08 at most with a finer k-mesh (15 holes, in PBEsol); by 0.03 eV on average and 0.13 at most with a cutoff of 600 eV and exact projectors (9 holes, in r²SCAN). Between our thin slabs of one compound, the distance of the substrate's own lines from each other varies by up to about 0.4 eV (0.7 in SrTiO₃). No shift of a surface species from a free molecule was checked against measurements, and such a one also has the error of the face's vacuum level. The lines are for this coverage, and include the field of the species in the other cells. In three PBEsol tests outside metals, a quarter of the coverage moved a line by 0.14 to 0.37 eV, or 14 to 27% of the species' change to the vacuum level. A line also depends on its structure: bonds 0.02 Å shorter moved one molecule's Hf 4f by 0.22 eV.", "substrate": {"about": "Its own lines are of a hole on one atom near the clean slab's middle, which is only 4 Å under its outermost atoms, moved by their initial-state shifts to the mean of that element's atoms there.", "binding_energy_eV": {"Si 2p3/2": {"r²SCAN": 105.57, "HSE06": 105.59, "PBEsol": 105.45}, "N 1s": {"r²SCAN": 401.35, "HSE06": 401.4, "PBEsol": 401.47}}, "electronic_permittivity_in_the_slab's_middle_in_r²SCAN": 3.7, "change_of_the_vacuum_level_from_the_clean_face's_in_r²SCAN_eV": 1.36}, "lines": [{"line": "Al 2p3/2", "atom": "Al1", "which_is": "Al in AlCl3, bonded to 3 Cl, and to 2 N of the surface", "atoms_like_it_with_itself": 1, "bond_lengths_ang": {"Cl": [2.14, 2.26, 2.26], "surface N": [2.02, 2.03]}, "height_over_the_clean_face's_outermost_heavy_atom_ang": 0.9, "binding_energy_eV": {"r²SCAN": 78.81, "HSE06": 78.76, "PBEsol": 78.54}, "shifts": [{"from": "free AlCl3's Al bonded to 3 Cl", "eV": {"r²SCAN": -3.82, "HSE06": -3.88, "PBEsol": -3.87}, "initial-state_part_in_r²SCAN_eV": -2.54, "final-state_part_in_r²SCAN_eV": -1.28}], "in_r²SCAN": {"bader_charge_without_and_with_the_hole_e": [2.42, 2.6], "species'_gain_of_bader_electrons_with_the_hole": 0.3, "correction_for_the_hole's_images_already_included_eV": 2.47}}, {"line": "Cl 2p3/2", "atom": "Cl2", "which_is": "Cl in AlCl3, bonded to Al", "atoms_like_it_with_itself": 3, "bond_lengths_ang": {"Al": [2.26]}, "hydrogen_bonds": ["accepted from N, 2.41 Å from the H"], "height_over_the_clean_face's_outermost_heavy_atom_ang": 0.8, "binding_energy_eV": {"r²SCAN": 202.47, "HSE06": 202.42, "PBEsol": 202.5}, "shifts": [{"from": "free AlCl3's Cl bonded to Al", "eV": {"r²SCAN": -3.96, "HSE06": -4.01, "PBEsol": -3.94}, "initial-state_part_in_r²SCAN_eV": -2.61, "final-state_part_in_r²SCAN_eV": -1.35}], "in_r²SCAN": {"bader_charge_without_and_with_the_hole_e": [-0.82, -0.01], "species'_gain_of_bader_electrons_with_the_hole": 0.12, "range_of_the_like_atoms'_initial-state_shifts_from_this_one_eV": [-0.18, 0.04], "correction_for_the_hole's_images_already_included_eV": 2.43}}, {"line": "N 1s", "atom": "N3", "which_is": "surface N bonded to 2 H and Si, and to Al of the species", "atoms_like_it_with_itself": 2, "bond_lengths_ang": {"H": [1.02, 1.03], "Si": [1.8], "species Al": [2.02]}, "hydrogen_bonds": ["donated to N, 1.91 Å from the H"], "height_over_the_clean_face's_outermost_heavy_atom_ang": 0.0, "binding_energy_eV": {"r²SCAN": 403.18, "HSE06": 403.21, "PBEsol": 403.15}, "shifts": [{"from": "the substrate's own line", "eV": {"r²SCAN": 1.83, "HSE06": 1.8, "PBEsol": 1.68}, "initial-state_part_in_r²SCAN_eV": 1.06, "final-state_part_in_r²SCAN_eV": 0.77}], "in_r²SCAN": {"bader_charge_without_and_with_the_hole_e": [-1.75, -1.51], "correction_for_the_hole's_images_already_included_eV": 2.31}}], "agreement_of_the_functionals": {"shifts_whose_sign_they_agree_on": 3, "shifts_whose_sign_they_disagree_on": 0, "their_mean_span": "0.09 eV, or 3% of the shifts' mean size"}, "clean_face's_top_atoms'_binding_energies_in_r²SCAN_eV": ["N bonded to 2 H and Si, 0.0 Å deep: 402.44", "N bonded to H and 2 Si, 2.2 Å deep: 401.51", "N bonded to 3 Si, 2.4 Å deep: 401.51"], "structure": {"about": "In Å, with z along the outward normal. The atoms with lines are numbered, and the rest of the species and the slab's nearest atoms follow.", "cell_ang": [[11.558, 0.0, 0.0], [-1.572, 11.451, 0.0], [0.0, 0.0, 22.0]], "atoms": ["Al1 0.00 0.00 0.00", "Cl2 -0.21 2.25 -0.14", "N3 -1.81 -0.09 -0.89", "Cl 2.25 0.15 -0.16", "Cl -0.52 -0.61 1.99", "H -2.26 -0.98 -0.66", "H -2.48 0.60 -0.52", "Si -1.79 0.14 -2.67", "N 0.19 -1.82 -0.88", "H -0.36 3.46 -2.21", "H 3.55 0.03 -2.19", "H -0.62 -2.39 -0.64", "H 0.98 -2.37 -0.51", "H 1.63 1.73 -2.17", "N -0.15 -0.19 -3.09", "N -2.84 -1.05 -3.32", "N -3.89 1.85 -0.86", "N -2.34 1.70 -3.08", "H -3.23 2.48 -0.42", "H 2.96 -2.89 -0.43", "Si 0.40 -1.77 -2.66", "N -0.54 3.81 -3.15", "N 3.85 -0.02 -3.16", "Si -3.97 2.05 -2.58", "N 1.65 1.90 -3.17"]}, "run_times": ["the ground state of a slab in VASP, in PBEsol and then r²SCAN and then HSE06, with its answer to a field (124 atoms): 629 s on 16 vCPUs (Intel Xeon).", "a core hole of a slab in VASP, in PBEsol and then r²SCAN and then HSE06, 3 runs (124 atoms): 503 to 715 s each on 16 vCPUs (AMD EPYC)."]}